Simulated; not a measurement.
{"formula": "Ni2Pt5Si", "space_group": "Pbam", "property": "band gap", "method": {"name": "HSE06, without phonons or spin–orbit coupling", "program": "dft", "known_error": "In our tests HSE06 closed several narrow gaps, of up to 0.3 eV, and an optical one of 0.75 eV. A zero can also be false where the real crystal has a lower symmetry."}, "notes": ["The remaining notes are on the crystal's structure and ground state.", "r²SCAN can give a metal moments that are too large, or that the real one lacks, and can choose the wrong order."], "structure": {"cell": {"a": 5.385, "b": 10.409, "c": 3.961}, "sites": [["Ni", "4g", 0.1821, 0.1397, 0], ["Pt", "2b", 0, 0, 0.5], ["Pt", "4g", 0.1921, 0.3974, 0], ["Pt", "4h", 0.0698, 0.7333, 0.5], ["Si", "2d", 0, 0.5, 0.5]], "relaxed_in": "r²SCAN", "starting_structure": "a calculated one from the Alexandria database"}, "values": {"band_gap_eV": 0.0}, "ground_state": {"method": "r²SCAN", "program": "dft", "energy_above_hull_meV_per_atom": 59, "band_gap_eV": 0.0, "band_gap_with_spin_orbit_eV": 0.0, "magnetic_order": "antiferromagnetic"}, "run_times": {"this_property": ["HSE06 single point with band energies (32 atoms, 30 k-points, bands at 15 k-points, spin-polarised): 9.2 min on 32 vCPUs (Intel Xeon).", "HSE06 single point (32 atoms, 30 k-points, spin-polarised): 11 min on 16 vCPUs (Intel Xeon).", "Together these used 7.8 vCPU-hours."]}}